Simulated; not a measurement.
{"formula": "Ca2Cu2US5", "space_group": "C2/m", "property": "electric field gradients and quadrupole couplings", "method": {"name": "r²SCAN", "program": "dft", "known_error": "In our tests on 74 crystals, none a known magnet or with a U, 83 quadrupole couplings lay typically 10% from the measured ones, but small ones can be far off, and in four salts with nearly degenerate d orbitals Fe's Mössbauer splittings were mostly 1.6 to 3 times too large."}, "notes": ["The gradients are for atoms at rest. Vzz is the tensor's principal value of largest size. A coupling is the size of eQVzz/h, for the isotope's tabulated quadrupole moment Q (Stone, IAEA, INDC(NDS)-0833, 2021). A site's number counts its element's sites in the structure's order.", "Spin–orbit coupling is left out, which can move the gradients at and beside U. In our tests it moved some heavy elements' by next to nothing, and Bi's in Bi₂Se₃ by over half.", "The gradients are those of the magnetic state, whose order, uneven filling of the orbitals or slight distortion can give a site a gradient or an asymmetry that the structure's symmetry forbids. Where it makes a site's atoms differ, the largest is given. An NQR line leaves out the hyperfine field of that order, which would split it.", "The remaining notes are on the crystal's structure and ground state.", "A partly filled 5f shell has several states in r²SCAN, and a calculation can end in one that is up to 0.1 eV per atom above the lowest, with another gap and another ranking of the magnetic orders.", "The ground state's moments on uranium are the spins alone, without the orbital moments that spin–orbit coupling brings. The real moments on uranium, and their order, may be quite different, or they may vanish.", "r²SCAN puts the filled 5f levels of uranium too high and the empty ones too low, so the real gap may be much wider than r²SCAN's.", "The ground state's two gaps alone don't show whether spin–orbit coupling has inverted the bands.", "With spin–orbit coupling a gap in r²SCAN is usually too narrow, unless the bands are inverted, so it needn't be nearer the real one than the gap without.", "r²SCAN can choose the wrong magnetic order, or give one to a crystal that really has none."], "caution": "Some of these results are doubtful; see the notes after them.", "values": {"sites": {"Ca": {"Vzz_1e21_V_per_m2": 2.15, "asymmetry": 0.75, "isotope": "43Ca", "quadrupole_coupling_size_MHz": 2.12, "highest_NQR_line_MHz": 0.428}, "Cu": {"Vzz_1e21_V_per_m2": 2.14, "asymmetry": 0.22, "Vzz_axis": "towards a neighbouring S", "isotope": "63Cu", "quadrupole_coupling_size_MHz": 11.4, "highest_NQR_line_MHz": 5.74}, "U": {"Vzz_1e21_V_per_m2": null}, "S1": {"Vzz_1e21_V_per_m2": 6.58, "asymmetry": 0.02, "isotope": "33S", "quadrupole_coupling_size_MHz": 11.0, "highest_NQR_line_MHz": 5.52}, "S2": {"Vzz_1e21_V_per_m2": 4.18, "asymmetry": 0.94, "isotope": "33S", "quadrupole_coupling_size_MHz": 7.02, "highest_NQR_line_MHz": 3.99}, "S3": {"Vzz_1e21_V_per_m2": 4.51, "asymmetry": 0.17, "isotope": "33S", "quadrupole_coupling_size_MHz": 7.57, "highest_NQR_line_MHz": 3.81}}}, "structure": {"cell": {"a": 12.501, "b": 3.86, "c": 9.376, "beta": 114.19}, "sites": [["Ca", "4i", 0.16, 0, 0.6933], ["Cu", "4i", 0.4333, 0, 0.6972], ["U", "2a", 0, 0, 0], ["S", "2d", 0, 0.5, 0.5], ["S", "4i", 0.1668, 0, 0.2956], ["S", "4i", 0.3857, 0, 0.0898]], "relaxed_in": "r²SCAN", "starting_structure": "a calculated one, made by putting other elements into a structure from the Materials Project or the Crystallography Open Database and relaxing it with the learned potential PET-OMat"}, "ground_state": {"method": "r²SCAN", "program": "dft", "energy_above_hull_meV_per_atom": 26, "magnetic_order": "ferromagnetic", "kind_of_order_is_decided_in_this_method": false}, "notes_on_the_results": {"notes": ["In 10²¹ V/m², Vzz comes out as +15.3 (asymmetry 0.00) at U. That isn't given as a value, since the f shell may be partly filled, and this calculation can't be relied on for which of its orbitals are filled.", "By Löwdin's projections, Cu's d orbitals hold 9.75 electrons, and dxy + dx²−y² − (dxz + dyz)/2 − dz² is +0.03, with z along the axis of Vzz. These counts move charge from anions to cations, so they compare only between sites with like neighbours, and to about 0.03 electron. A positive imbalance makes Vzz more positive, but uneven p orbitals, which aren't counted, often outweigh it.", "Where the asymmetry is near 1, Vzz's sign and axis say little.", "The remaining notes are on the crystal's structure and ground state.", "The magnetic order is undecided, since the lowest states are too close to rank with confidence.", "The gap depends on the order: in r²SCAN and on the same k-points, another state, with opposed spins and no net moment, has a gap that is 0.09 eV wider."]}, "run_times": {"this_property": ["r²SCAN single point with electric field gradients (10 atoms, 288 k-points, spin-polarised): 2.9 min on 16 vCPUs (Intel Xeon).", "r²SCAN single point (10 atoms, 288 k-points, spin-polarised): 2.0 min on 16 vCPUs (AMD EPYC).", "Together these used 79 vCPU-minutes."]}}